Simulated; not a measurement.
{"series": "Core levels after adsorption of H2O on AlN(0001)", "what_changes": "how the surface is ended", "about": "These values are gathered from the members' own records, and the series may have further members that aren't given here. A pair of members is compared in the methods that have both. The methods disagree on it if two put it in opposite orders, each by more than any stated margin, and it's otherwise too close to tell if one is within that margin. Signs are counted likewise. A percentage is null where the mean size is within the margin. Agreement between methods doesn't show that they're right.", "quantities": [{"quantity": "O 1s binding energy from the clean face's vacuum level, in eV", "methods_and_checks": ["Plane-wave PAW DFT in VASP 6.6.1, as the difference of total energies with and without a core hole, corrected on a surface for the hole's periodic images. Each functional takes the same structure, which r²SCAN+rVV10 in our DFT code relaxed, mostly from a learned potential's proposal. Each element's binding energies are tied to one measured line, so the functionals' agreement on their size shows little, and it's their changes between members that test them. The runs have a frozen core, and on our test molecules r²SCAN's 2p shifts of Al, Si, P and S were on average 6 to 7% larger than all-electron PySCF's, by up to 0.6 eV, and some metals' were off by as large a share or more. A small shift whose initial- and final-state parts nearly cancel can be off by a larger one. A member with unlike atoms of an element gives the sort that its note names. Unless the quantity names an element, that atom can be of another element from one member to the next, as the one that binds comes first. Outside metals each face has its own zero, its vacuum level, so a change of binding energy between faces includes that of their potentials, and spectra wouldn't show it as it stands. Members can differ in their site and coverage, and their own records have the known errors."], "members": [{"member": "AlN(0001), with three F for every four top Al atoms", "note": "1s of O in H2O, bonded to 2 H, and to Al of the surface; its own record has a doubt; its sort is unchecked against measurements", "r²SCAN": 540.54, "HSE06": 540.56, "PBEsol": 540.39}, {"member": "AlN(0001), with OH on three in four of the top Al atoms and H₂O on the rest", "note": "1s of O in H2O (which has no bond to the surface), bonded to 3 H; its own record has a doubt; its sort is unchecked against measurements", "r²SCAN": 538.15, "HSE06": 538.18, "PBEsol": 538.02}], "agreement": {"margin": 0.1, "all methods": {"on_each_member's_sign": {"agree": 2, "disagree": 0}, "on_each_pair's_order": {"agree": 1, "disagree": 0}}, "HSE06 against r²SCAN": {"on_each_member's_sign": {"agree": 2, "disagree": 0}, "on_each_pair's_order": {"agree": 1, "disagree": 0}, "mean_difference": 0.025, "mean_absolute_difference_as_percent_of_the_mean_size": 0.0, "mean_absolute_difference_in_changes_between_members_as_percent_of_their_mean_size": 0.4}, "PBEsol against r²SCAN": {"on_each_member's_sign": {"agree": 2, "disagree": 0}, "on_each_pair's_order": {"agree": 1, "disagree": 0}, "mean_difference": -0.14, "mean_absolute_difference_as_percent_of_the_mean_size": 0.0, "mean_absolute_difference_in_changes_between_members_as_percent_of_their_mean_size": 0.8}}}, {"quantity": "shift from free H2O's O bonded to 2 H, in eV", "methods_and_checks": ["Plane-wave PAW DFT in VASP 6.6.1, as the difference of total energies with and without a core hole, corrected on a surface for the hole's periodic images. Each functional takes the same structure, which r²SCAN+rVV10 in our DFT code relaxed, mostly from a learned potential's proposal. Each element's binding energies are tied to one measured line, so the functionals' agreement on their size shows little, and it's their changes between members that test them. The runs have a frozen core, and on our test molecules r²SCAN's 2p shifts of Al, Si, P and S were on average 6 to 7% larger than all-electron PySCF's, by up to 0.6 eV, and some metals' were off by as large a share or more. A small shift whose initial- and final-state parts nearly cancel can be off by a larger one. A member with unlike atoms of an element gives the sort that its note names. Unless the quantity names an element, that atom can be of another element from one member to the next, as the one that binds comes first. Outside metals each face has its own zero, its vacuum level, so a change of binding energy between faces includes that of their potentials, and spectra wouldn't show it as it stands. Members can differ in their site and coverage, and their own records have the known errors."], "members": [{"member": "AlN(0001), with three F for every four top Al atoms", "note": "1s of O in H2O, bonded to 2 H, and to Al of the surface; counted from free H2O's O bonded to 2 H; its own record has a doubt; its sort is unchecked against measurements", "r²SCAN": 0.64, "HSE06": 0.66, "PBEsol": 0.49}, {"member": "AlN(0001), with OH on three in four of the top Al atoms and H₂O on the rest", "note": "1s of O in H2O (which has no bond to the surface), bonded to 3 H; counted from free H2O's O bonded to 2 H; its own record has a doubt; its sort is unchecked against measurements", "r²SCAN": -1.75, "HSE06": -1.72, "PBEsol": -1.88}], "agreement": {"margin": 0.1, "all methods": {"on_each_member's_sign": {"agree": 2, "disagree": 0}, "on_each_pair's_order": {"agree": 1, "disagree": 0}}, "HSE06 against r²SCAN": {"on_each_member's_sign": {"agree": 2, "disagree": 0}, "on_each_pair's_order": {"agree": 1, "disagree": 0}, "mean_difference": 0.025, "mean_absolute_difference_as_percent_of_the_mean_size": 2.1, "mean_absolute_difference_in_changes_between_members_as_percent_of_their_mean_size": 0.4}, "PBEsol against r²SCAN": {"on_each_member's_sign": {"agree": 2, "disagree": 0}, "on_each_pair's_order": {"agree": 1, "disagree": 0}, "mean_difference": -0.14, "mean_absolute_difference_as_percent_of_the_mean_size": 11.7, "mean_absolute_difference_in_changes_between_members_as_percent_of_their_mean_size": 0.8}}}]}